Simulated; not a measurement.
{"formula": "ZrZn3", "space_group": "P6_3/mmc", "property": "orbital make-up of the electronic states", "method": {"name": "r²SCAN, with Löwdin's projections of the states", "program": "our DFT code", "known_error": "In our tests on 61 crystals, our DFT code and VASP agreed within 0.05 eV on a centre and 1 point on a share nine times in ten, but another choice of orbitals often changes a share by 10 to 60% of itself, and typically moves a centre by 0.1 eV, or by 0.3 for an early metal's d and 0.7 for a metal's p."}, "notes": ["Our DFT code projects the states on free atoms' orbitals, made orthogonal by Löwdin's method, and our own script averages over energy, so counts and shares are approximate.", "A shell's centre is the mean energy of the middle 80% of its filled states, over all its element's atoms, and its marks are the means around their 10% and 90% points. Its count includes its share of the bonds, so a formally empty shell has one too.", "In our tests against measurement (in arXiv:1505.05245 and arXiv:2007.11150), r²SCAN put the d states of Zn and Cd 1.6 to 3.2 eV too high.", "Energies are from the Fermi level, and states are counted down to −17 eV. A shell may have gaps between its marks, so its centre is a mean and needn't be a level. Weight in a distant band can pull a mark far out, and the centre too.", "Densities of states are of both spins, and are converged to about 5%, except beside narrow peaks and in dips. Those at the Fermi level are averaged over about 0.1 eV, so beside a steep edge they take in its tail.", "The rest of the states lies in shells that aren't named, such as most elements' outer s, or in no orbital, as between the atoms. Most metals' empty p shells aren't projected on, so their neighbours' counts and shares take in part of that weight."], "structure": {"cell": {"a": 5.851, "c": 4.32}, "sites": [["Zr", "2c", "1/3", "2/3", 0.25], ["Zn", "6h", 0.8437, 0.6874, 0.25]], "relaxed_in": "r²SCAN", "starting_structure": "a calculated one from the Materials Project"}, "values": {"filled_shells": {"Zr 4d": {"electrons_per_atom": 4.0, "centre_eV": -1.92, "lower_mark_eV": -5.7, "upper_mark_eV": -0.4}, "Zn 3d": {"electrons_per_atom": 9.9, "centre_eV": -7.5, "lower_mark_eV": -8.0, "upper_mark_eV": -7.0}}, "states_at_the_fermi_level_per_eV_per_atom": 0.42, "mean_states_per_eV_per_atom_in_ranges_from_the_fermi_level": {"−1.5 to 0 eV": 0.52, "−0.3 to 0 eV": 0.38, "0 to 0.3 eV": 0.38, "0 to 1.5 eV": 0.36}, "shares_at_the_fermi_level_percent": {"Zr 4d": 64, "Zn 3d": 3, "the rest": 33}, "states_at_the_fermi_level_per_eV_per_atom_of_its_element": {"Zr 4d": 1.09, "Zn 3d": 0.015}}, "ground_state": {"method": "r²SCAN", "program": "our DFT code", "energy_above_hull_meV_per_atom": 0, "magnetic_order": "none"}, "notes_on_the_results": {"notes": ["Within 1.5 eV of the Fermi level the density of states, per eV and atom and averaged over about 0.1 eV, is highest (0.75) at −1.00 eV. It stays above half of that from −1.63 to −0.43 eV, which reaches beyond those 1.5 eV. Within 1.5 eV of the Fermi level it is lowest (0.25) at +0.70 eV."]}, "run_times": {"this_property": ["Our DFT code, r²SCAN single point with density of states (8 atoms, 392 k-points, 2,535-point k-mesh for the density of states): 23 s on 4 vCPUs (AMD EPYC)."]}}